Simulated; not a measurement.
{"formula": "Ti3CrC2As2", "space_group": "P3m1", "property": "surface energy and work function", "of": {"face": "(1 0 -1 2)", "terminations": ["Ti, with TiAs at 0.91 Å beneath it as cut", "Cr, with TiAs at 0.96 Å beneath it as cut"]}, "method": {"name": "r²SCAN on a slab", "program": "dft", "known_error": "In our r²SCAN tests on four faces of Fe and Ni, work functions were 0.25 to 1.0 eV too low, and Fe's mean surface energy matched measurement; other magnets' are untested."}, "notes": ["The slab was started in the crystal's magnetic order, and no other was tried at the face.", "The surface stress is rough: in our test on one face of a metal, it went from 0.8 to 1.9 N/m with the mesh and the thickness.", "The moments are sizes, for each element's outermost atoms, however deep those lie. Each is within a sphere whose radius is about 0.4 of its atom's shortest bond, so a change in that bond at the face changes the value by that alone.", "The cut isn't flat, but goes round some atoms.", "The cut breaks 19.4 Ti–Ti (2.92 to 3.22 Å), 9.7 Ti–As (2.59 to 2.63 Å), 7.3 Ti–C (2.15 to 2.17 Å), 4.9 Cr–As (2.48 to 2.52 Å), 4.9 Ti–Cr (2.81 to 2.86 Å) and 2.4 Cr–C (2.13 Å) bonds per nm², for the two new faces together.", "The slab's two sides differ, so its energy and stress are their means, and any pair of numbers is in the order of the terminations.", "The slab is bare and stoichiometric. A learned potential (PET-OMat) chose its cut and starting positions, from which r²SCAN relaxed it, with its middle held. A reconstruction may have been missed, and no other thickness was tried.", "The remaining notes are on the crystal's structure and ground state.", "r²SCAN puts the magnetic metals Cr, Fe and Co too low in energy beside many of their compounds, so one that has been made can seem unstable, most of all where that element is among its competing phases.", "A non-collinear magnetic order, of which none was calculated, may be lower.", "r²SCAN can give a metal moments that are too large, or that the real one lacks, and can choose the wrong order."], "caution": "The crystal's structure or ground state is in some doubt; see the notes after the results.", "values": {"mean_surface_energy_J_per_m2": 1.72, "work_function_eV": [3.68, 4.12], "mean_tensile_surface_stress_averaged_over_directions_N_per_m": 2.6, "outer_atoms_move_out_from_slab_middle_A": [{"Ti": -0.18}, {"Cr": -0.23}], "moment_within_spheres_of_topmost_atoms_μB": [{"Cr": 2.11}, {"Cr": 2.47}], "their_moment_within_spheres_in_the_crystal_μB": [{"Cr": 1.98}, {"Cr": 1.98}]}, "structure": {"cell": {"a": 3.203, "c": 11.626}, "sites": [["Ti", "1a", 0, 0, 0], ["Ti", "1a", 0, 0, 0.3146], ["Ti", "1b", "1/3", "2/3", 0.5097], ["Cr", "1b", "1/3", "2/3", 0.8154], ["C", "1c", "2/3", "1/3", 0.4124], ["C", "1c", "2/3", "1/3", 0.9072], ["As", "1a", 0, 0, 0.6709], ["As", "1b", "1/3", "2/3", 0.1571]], "relaxed_in": "r²SCAN", "starting_structure": "a calculated one from the Open Quantum Materials Database", "slab": {"atoms": 96, "thickness_A": 15.0, "surface_cell": {"a": 6.4, "b": 12.88, "gamma": 90.0}}}, "ground_state": {"method": "r²SCAN", "program": "dft", "energy_above_hull_meV_per_atom": 66, "magnetic_order": "antiferromagnetic"}, "notes_on_the_results": {"notes": ["Another cut of this face gives 1.67 J/m², as the mean of its two sides.", "The remaining notes are on the crystal's structure and ground state.", "In its magnetic order, a distortion shifts atoms by up to 0.06 Å, which is averaged out in the structure that is given."]}, "run_times": {"this_property": ["The learned potential PET-OMat, first guess at the structure, which DFT may not use (32 atoms): 12 s on 4 vCPUs (AMD EPYC).", "The learned potential PET-OMat, screening and relaxations of candidate slabs, 3 runs (at most 96 atoms): from 46 s (1 face) to 2.1 min (5 faces) on 16 vCPUs (AMD EPYC), summing to 4.0 min.", "r²SCAN relaxation in a fixed cell, 5 runs (spin-polarised, cell with vacuum): from 3.2 min (32 atoms, 42 k-points, 6 steps) to 27 min (96 atoms, 18 k-points, 8 steps) on 16 vCPUs, summing to 62 min.", "r²SCAN single point, 9 runs (spin-polarised): from 98 s (32 atoms, 540 k-points) to 52 min (96 atoms, 45 k-points, cell with vacuum) on 16 vCPUs, summing to 2.0 h.", "Together these used 49 vCPU-hours.", "These runs were for 5 cuts of its faces together."]}}